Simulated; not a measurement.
{"formula": "C8H14Cl5InN6O3", "space_group": "P-1", "property": "relaxed structure and formation energy", "method": {"name": "r²SCAN+rVV10", "program": "dft", "known_error": "On molecular and organic crystals with hydrogen in our tests, none with a Hubbard U, it put 14 formation energies 0.1 eV per atom below their measured enthalpies, and made volumes 5% too small, on average. Its competing phases and elements may have used any of our builds. Put on one zero, their energies agreed within 0.13 meV per atom in nine of ten, but about one magnetic run in fifty ended in another state."}, "notes": ["The hull is built from a list of measured and predicted phases of these elements, in the same method. Most of those were relaxed by a learned potential and then loosely by DFT, which in a few left the potential's cell as it was.", "The formation energy leaves out zero-point energy, which matters with so much hydrogen, and in our tests those of compounds rich in N–H bonds lay 0.06 to 0.19 eV per atom below their measured enthalpies.", "The cohesive energy is relative to free atoms, and not to free molecules.", "An organic compound can lie far above the hull and still keep, since its bonds change only over high barriers.", "The groups are judged by their atoms' distances, and leave out bonds to metals.", "A label such as C1 counts that element's sites, in the structure's order.", "The formation energy is relative to fcc In, graphite, O₂ molecules, N₂ molecules, H₂ molecules and Cl₂ molecules.", "Our list of phases has no other structure of this formula, so none was compared.", "In a crystal of molecules, the gap in r²SCAN+rVV10 was typically 35 to 45% narrower than by G₀W₀ in our tests."], "structure": {"cell": {"a": 6.822, "b": 10.424, "c": 12.39, "alpha": 104.35, "beta": 97.89, "gamma": 98.3}, "sites": [["In", "2i", 0.0467, 0.423, 0.264], ["C", "2i", 0.0351, 0.0269, 0.6301], ["C", "2i", 0.0609, 0.8619, 0.1117], ["C", "2i", 0.3341, 0.1799, 0.6341], ["C", "2i", 0.3537, 0.9511, 0.6236], ["C", "2i", 0.3595, 0.0156, 0.1153], ["C", "2i", 0.3789, 0.7864, 0.1033], ["C", "2i", 0.4483, 0.0831, 0.6286], ["C", "2i", 0.4729, 0.9184, 0.1079], ["O", "2i", 0.1192, 0.1617, 0.8865], ["O", "2i", 0.1451, 0.9978, 0.3682], ["O", "2i", 0.24, 0.5782, 0.6501], ["N", "2i", 0.1345, 0.1526, 0.6349], ["N", "2i", 0.1517, 0.9288, 0.6209], ["N", "2i", 0.1602, 0.9878, 0.1162], ["N", "2i", 0.1789, 0.7647, 0.1066], ["N", "2i", 0.4517, 0.8512, 0.6227], ["N", "2i", 0.4794, 0.6873, 0.0995], ["H", "2i", 0.0478, 0.2261, 0.6395], ["H", "2i", 0.0758, 0.0625, 0.1269], ["H", "2i", 0.0743, 0.835, 0.6163], ["H", "2i", 0.1014, 0.6709, 0.1028], ["H", "2i", 0.2272, 0.5071, 0.5793], ["H", "2i", 0.359, 0.5717, 0.7014], ["H", "2i", 0.3793, 0.757, 0.6176], ["H", "2i", 0.3978, 0.2829, 0.6387], ["H", "2i", 0.3677, 0.0603, 0.8919], ["H", "2i", 0.3713, 0.2952, 0.9038], ["H", "2i", 0.4131, 0.5933, 0.0989], ["H", "2i", 0.4215, 0.1195, 0.1215], ["H", "2i", 0.392, 0.8947, 0.3701], ["H", "2i", 0.3986, 0.1335, 0.3795], ["Cl", "2i", 0.1372, 0.4844, 0.8772], ["Cl", "2i", 0.1405, 0.8081, 0.8389], ["Cl", "2i", 0.1876, 0.6569, 0.3827], ["Cl", "2i", 0.1937, 0.3398, 0.4276], ["Cl", "2i", 0.3503, 0.3971, 0.1734]], "relaxed_in": "r²SCAN+rVV10", "before_relaxation": {"source": "a measured one from the Crystallography Open Database", "space_group": "P-1", "cell": {"a": 6.863, "b": 10.487, "c": 12.765, "alpha": 104.61, "beta": 98, "gamma": 98.12}, "sites": [["In", "2i", 0.051, 0.4233, 0.2651], ["C", "2i", 0.0332, 0.0312, 0.6317], ["C", "2i", 0.0565, 0.8619, 0.1078], ["C", "2i", 0.3318, 0.1819, 0.6368], ["C", "2i", 0.3491, 0.9548, 0.6249], ["C", "2i", 0.3546, 0.0141, 0.1151], ["C", "2i", 0.372, 0.7863, 0.099], ["C", "2i", 0.4437, 0.0859, 0.6307], ["C", "2i", 0.4652, 0.9181, 0.1063], ["O", "2i", 0.1221, 0.1629, 0.8914], ["O", "2i", 0.1453, 0.9937, 0.3674], ["O", "2i", 0.2358, 0.5736, 0.6498], ["N", "2i", 0.1325, 0.1552, 0.6371], ["N", "2i", 0.1503, 0.9335, 0.6237], ["N", "2i", 0.1557, 0.9861, 0.115], ["N", "2i", 0.1737, 0.7647, 0.1017], ["N", "2i", 0.446, 0.8553, 0.6217], ["N", "2i", 0.4704, 0.687, 0.0936], ["H", "2i", 0.0662, 0.2195, 0.641], ["H", "2i", 0.089, 0.0502, 0.1196], ["H", "2i", 0.0921, 0.8531, 0.6175], ["H", "2i", 0.1172, 0.6852, 0.0994], ["H", "2i", 0.228, 0.513, 0.598], ["H", "2i", 0.334, 0.567, 0.688], ["H", "2i", 0.3827, 0.7773, 0.619], ["H", "2i", 0.3922, 0.2685, 0.6408], ["H", "2i", 0.3988, 0.0624, 0.8951], ["H", "2i", 0.4037, 0.2999, 0.9081], ["H", "2i", 0.409, 0.6089, 0.0918], ["H", "2i", 0.4151, 0.1015, 0.1215], ["H", "2i", 0.42, 0.8949, 0.3697], ["H", "2i", 0.4272, 0.1321, 0.3775], ["Cl", "2i", 0.131, 0.4819, 0.8695], ["Cl", "2i", 0.1403, 0.8036, 0.8359], ["Cl", "2i", 0.1886, 0.6529, 0.3841], ["Cl", "2i", 0.1899, 0.3365, 0.4209], ["Cl", "2i", 0.3467, 0.3995, 0.1762]]}}, "values": {"formation_energy_eV_per_atom": -0.593, "energy_above_hull_meV_per_atom": 85, "cohesive_energy_eV_per_atom": 4.4, "band_gap_eV": 3.31, "gap_is_direct": false, "least_direct_gap_eV": 3.33, "density_g_per_cm3": 2.14, "volume_Å3_per_atom": 11.23, "magnetic_order": "none", "covalent_groups_of_non_metals_per_formula_unit": {"C4H6N3O": 2, "H2O": 1}, "dimensions_of_bonding": 0, "is_polar": false, "nearest_neighbours_Å": {"O–H": 0.98, "N–H": 1.02, "C–H": 1.08, "C–O": 1.22, "C–N": 1.32, "H–Cl": 2.15, "In–O": 2.35}, "neighbours": {"In": "1 O at 2.35 Å and 5 Cl at 2.48 to 2.54 Å [InOCl₅ octahedron, angles 81 to 97°]", "C1 and C2": "1 O at 1.22 Å and 2 N at 1.37 to 1.38 Å", "C3 and C5": "1 H at 1.08 Å, 1 N at 1.35 Å and 1 C at 1.35 to 1.36 Å (N–C–C 121°)", "C4 and C6": "2 N at 1.32 to 1.36 Å and 1 C at 1.41 to 1.42 Å", "C7 and C8": "1 H at 1.08 Å and 2 C at 1.35 to 1.42 Å (C–C–C 118 to 119°)", "O1 and O2": "1 C at 1.22 Å", "O3": "2 H at 0.98 Å (107° apart) and 1 In at 2.35 Å", "N1, N2, N3 and N4": "1 H at 1.03 Å and 2 C at 1.35 to 1.38 Å (C–N–C 123 to 125°)", "N5 and N6": "2 H at 1.02 Å (119° apart) and 1 C at 1.32 Å", "H1, H2 and H4": "1 N at 1.03 Å, facing 1 Cl at 2.15 to 2.21 Å (N–H···Cl 159 to 169°)", "H3 and H11": "1 N at 1.02 to 1.03 Å, facing 1 Cl at 2.29 to 2.45 Å (N–H···Cl 156 to 158°)", "H5": "1 O at 0.98 Å, facing 1 Cl at 2.18 Å (O–H···Cl 176°)", "H6": "1 O at 0.98 Å, facing 1 Cl at 2.27 Å (O–H···Cl 168°)", "H7 and H14": "1 N at 1.02 Å, facing 1 O at 2.03 to 2.12 Å (N–H···O 147 to 166°)", "H8, H9, H12 and H13": "1 C at 1.08 Å", "H10": "1 N at 1.02 Å, facing 1 O at 2.00 Å (N–H···O 148°)", "Cl1, Cl2, Cl3, Cl4 and Cl5": "1 H at 2.15 to 2.27 Å (bonded to another atom) and 1 In at 2.48 to 2.54 Å"}, "lowest_mixture_of_other_formulas": [{"formula": "(NH4)2InCl5·H2O", "space_group": "Pnma", "share_of_atoms": 0.405, "formation_energy_eV_per_atom": -0.943, "structure_is_from": "the Materials Project"}, {"formula": "C3H3O3N3", "space_group": "C2/c", "share_of_atoms": 0.205, "formation_energy_eV_per_atom": -0.711, "structure_is_from": "the Materials Project"}, {"formula": "NH4Cl", "space_group": "P-43m", "share_of_atoms": 0.171, "formation_energy_eV_per_atom": -0.706, "structure_is_from": "the Materials Project"}, {"formula": "C", "share_of_atoms": 0.165}, {"formula": "N2", "space_group": "P4_2/mnm", "share_of_atoms": 0.04, "formation_energy_eV_per_atom": -0.047, "structure_is_from": "the Materials Project"}, {"formula": "In2O3", "space_group": "Ia-3", "share_of_atoms": 0.014, "formation_energy_eV_per_atom": -1.909, "structure_is_from": "the Materials Project"}], "energy_above_that_mixture_meV_per_atom": 85}, "measured": ["Measured at 295 K: a = 6.863 Å, b = 10.487 Å, c = 12.765 Å, α = 104.61°, β = 98.00° and γ = 98.12° (Bouacida et al., Acta Crystallographica E, 2011; COD 2229448). The relaxed volume is 4.0% smaller. In the measured cell, the relaxed fractional coordinates put every atom but H within 0.10 Å of its measured place, and every H within 0.23 Å. A measured place of H is often rough, above all where it was found with X-rays, which hardly see H and put it too near the atom that it is bonded to."], "notes_on_the_results": {"notes": ["DFT reaches this structure both by itself and after a learned potential has taken the relaxation's first steps. No distortion of lower symmetry was looked for, except any that an order of spins or orbitals brings, so the crystal may be unstable against one.", "The strongest bonds, judged by their lengths, form separate C₄H₆ON₃ and InOH₂Cl₅ groups, and the shortest contact between those is O–H at 2.00 Å. That joins two of one kind of part, and not parts of different kinds. Between atoms other than H it is O–N at 2.91 Å.", "No moments survive from a start with parallel spins.", "The band gap is indirect, from a point near k = (−0.38, 0.27, 0.38) to the zone-boundary point k = (0.5, 0, −0.5). At their nearest, the two edges' k-points lie 0.21 Å⁻¹ apart. The least direct gap lies at a point near k = (−0.43, 0.15, 0.44). Here k is in the reciprocal axes of the conventional cell."]}, "run_times": {"relaxation_and_ground_state": ["The learned potential PET-MAD, first guess at the structure, which DFT may not use (74 atoms): 55 s on 4 vCPUs (AMD EPYC).", "r²SCAN+rVV10 single point, 2 runs (74 atoms, 12 k-points, spin-polarised): 19 to 31 s each on 16 vCPUs (Intel Xeon).", "r²SCAN+rVV10 relaxation, 3 runs (74 atoms): from 29 s (60 k-points, 2 steps) to 40 s (12 k-points, 10 steps) on 16 vCPUs (Intel Xeon), summing to 1.7 min.", "r²SCAN+rVV10 single point with band energies, 3 runs (74 atoms, 12 k-points): from 30 s (bands at 15 k-points) to 1.7 min (bands at 84 k-points) on 16 vCPUs (Intel Xeon), summing to 3.4 min.", "Together these used 98 vCPU-minutes."]}}